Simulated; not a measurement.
{"formula": "C6H4Cl2MnN2", "space_group": "P2_1/c", "property": "altermagnetism and spin splitting", "method": {"name": "r²SCAN+rVV10", "program": "dft", "known_error": "Its classing of a given order agreed with a second analysis for all 137 antiferromagnets in our tests, so it is as sure as the calculated order and structure."}, "notes": ["These values belong to the calculated collinear order, which may well not be the real one, and another order would have others.", "In the calculated order, spins are opposed in all of the Mn–Mn pairs at 3.62 Å and in none at 3.81 Å. The real crystal's pattern can be another.", "The remaining notes are on the crystal's structure and ground state.", "Without a U, the gap in r²SCAN+rVV10 of a compound with moments on an open d shell can be several times too narrow.", "r²SCAN+rVV10 can choose the wrong magnetic order, or give one to a crystal that really has none."], "structure": {"cell": {"a": 3.621, "b": 14.496, "c": 16.369, "beta": 92.72}, "sites": [["Mn", "4e", 0.2423, 0.1132, 0.4773], ["C", "4e", 0.217, 0.2077, 0.8749], ["C", "4e", 0.2399, 0.0513, 0.8207], ["C", "4e", 0.2544, 0.1484, 0.8086], ["C", "4e", 0.2715, 0.1652, 0.2917], ["C", "4e", 0.3072, 0.1858, 0.7312], ["C", "4e", 0.3136, 0.2194, 0.223], ["N", "4e", 0.2272, 0.5276, 0.3306], ["N", "4e", 0.2278, 0.2008, 0.3663], ["H", "4e", 0.1796, 0.1813, 0.9359], ["H", "4e", 0.2745, 0.0907, 0.2874], ["H", "4e", 0.3407, 0.1409, 0.6792], ["H", "4e", 0.352, 0.187, 0.1645], ["Cl", "4e", 0.2434, 0.7029, 0.9586], ["Cl", "4e", 0.266, 0.5103, 0.0901]], "relaxed_in": "r²SCAN+rVV10", "starting_structure": "a measured one from the Crystallography Open Database"}, "values": {"is_altermagnet": false, "largest_spin_moment_within_a_sphere_μB": 4.21, "best_other_order_less_best_altermagnet_meV_per_magnetic_atom": -5.1}, "ground_state": {"method": "r²SCAN+rVV10", "program": "dft", "energy_above_hull_meV_per_atom": 253, "magnetic_order": "antiferromagnetic"}, "notes_on_the_results": {"notes": ["It isn't an altermagnet, since a translation takes one spin's atoms to the other's, which makes the two spins' bands the same at every k-point. Of the orders that were searched, the best altermagnet lies 5.1 meV per Mn higher. That compares the best order of each sort on the structure and k-points of the search's rougher runs, and so leaves out what each gains by relaxing.", "The remaining notes are on the crystal's structure and ground state.", "The crystal's relaxation began in space group Pnma with 60 atoms in the primitive cell, and didn't keep that symmetry."]}}